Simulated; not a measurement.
{"formula": "Bi2MgO5", "space_group": "Pbca", "property": "doping limits", "method": {"name": "r²SCAN supercells of the charged native defects, at one k-point, corrected for their size, and set against HSE06's band edges", "program": "VASP 6.6.1, with our DFT code for the band edges and the permittivity, and pydefect 0.10.1 for the correction", "known_error": "Where two crystals' limits differed by 0.75 eV or more, the one with the lower value had reached the higher measured carrier density in 26 of 26 p-type pairs, mostly against three oxides, and 36 of 47 n-type ones, and in wide gaps the limits can be too hopeful by 0.7 eV or more."}, "notes": ["A limit is the Fermi level at which the first of these native defects costs nothing, and says nothing of whether a dopant dissolves or is shallow."], "caution": "The crystal's structure or ground state is in some doubt; see the notes after the results.", "values": {"host_band_gap_eV": 1.66, "p_type_limit_above_valence_band_eV": 0.64, "n_type_limit_below_conduction_band_eV": -0.38, "growth_for_these_limits": "the only one that competing phases leave"}, "structure": {"cell": {"a": 5.506, "b": 16.031, "c": 10.122}, "sites": [["Bi", "8c", 0.1134, 0.2478, 0.137], ["Bi", "8c", 0.1042, 0.0648, 0.8834], ["Mg", "8c", -0.053, 0.5987, 0.1438], ["O", "8c", 0.0262, 0.6797, 0.6889], ["O", "8c", 0.1049, 0.5119, 0.7694], ["O", "8c", 0.1806, 0.6353, 0.0058], ["O", "8c", 0.1871, 0.5512, 0.4811], ["O", "8c", 0.3197, 0.1699, 0.2714]], "relaxed_in": "r²SCAN", "starting_structure": "a calculated one from the Materials Project"}, "ground_state": {"method": "r²SCAN", "program": "our DFT code", "energy_above_hull_meV_per_atom": 34, "magnetic_order": "none"}, "notes_on_the_results": {"notes": ["The limits are from vacancies of Bi, Mg and O; interstitial Bi, Mg and O; the antisites Mg on Bi, Mg on O, Bi on Mg, Bi on O, O on Mg and O on Bi. Of the sites of O, only three were calculated. Net charges are in brackets, with any spin. The elements' usual charges are no guide here, so each is taken with its electrons paired at growing charges of both signs, up to one that is too great for it, and beyond 4 only as far as its ions' full charges lead. One that involves only Mg keeps its usual charge, though. Unpaired electrons are tried where one of those states has a level for them. A listed state needn't be the defect's stable one anywhere in the gap, and at a high charge may include carriers that the host traps beside it. A defect that rebuilds its bonds in a way that wasn't calculated may cost less, which would make a limit too hopeful. The supercell has 128 atoms, and its images lie 11.0 Å apart. There, at one mean-value k-point, away from Γ, VASP relaxed 231 defect structures with PBEsol, and then, with r²SCAN, each defect's best at each charge that it held. A relaxation stops, often at its first step in the second functional, once it is predicted to gain under 4 meV more in the first or 8 meV in the second, and that gain is counted. One that runs out of steps may have up to 50 meV left. The size correction (after Kumagai and Oba) uses a static permittivity of 16 to 22 by axis.", "Aligned by the mean electrostatic potential, HSE06's valence-band top lies 0.56 eV below r²SCAN's, and its conduction-band bottom 0.17 eV above r²SCAN's, whose gap is 0.93 eV with the supercell's settings. These values leave out spin–orbit coupling, which hardly changes the ground state's gap. The chemical potentials are bounded by the crystal's competing phases, calculated in our DFT code with r²SCAN at 0 K, and by O₂ at 1000 K and 1 bar, with free energies from CODATA and the NIST-JANAF tables. Any lower form of its own formula is ignored. These energies put the crystal 34 meV per atom above its competing phases of other formulas, so it is taken as level with them, which narrows the chemical potentials' range or fixes them.", "p-type limit: 0.64 eV, counted from the valence-band top into the gap. With the Fermi level there, Bi on Mg (3+) costs nothing. This is with chemical potentials, counted from the elements at 0 K, of −3.22 eV for Bi, −5.94 eV for Mg and −0.04 eV for O, in equilibrium with solid Bi₄O₇ from the Materials Project, solid BiO₂ from the Materials Project and solid Bi₂Mg₄O₉ from Alexandria. By these energies the crystal can't form from O₂ at 1000 K and 1 bar (−1.10 eV for O). The limit depends on how stable solid Bi₂Mg₄O₉ really is, for which only a predicted structure was used.", "In that growth, with the Fermi level at the valence-band top, the formation energies, in the order in which the donors would pin it, are −1.93 eV for Bi on Mg (3+), −1.21 eV for Bi on Mg (2+, spin 1/2), −2.21 eV for the O vacancy (4+), −0.93 eV for the O vacancy (2+), −0.44 eV for Bi on Mg (+), −2.98 eV for Bi on O (7+), −0.83 eV for interstitial Mg (2+), −1.82 eV for interstitial O (5+, spin 1/2), −1.63 eV for Bi on O (5+), −1.02 eV for Mg on O (4+), −0.74 eV for interstitial O (3+, spin 1/2), −0.94 eV for interstitial Bi (5+), −0.64 eV for interstitial O (4+, spin 1), −0.61 eV for interstitial Bi (4+, spin 1/2), −0.58 eV for O on Mg (5+, spin 1/2), −0.25 eV for interstitial Bi (3+), −0.32 eV for Bi on O (4+, spin 1/2), −0.31 eV for O on Mg (4+), 0.18 eV for Mg on O (2+), 0.32 eV for Mg on O (3+, spin 1/2), 0.24 eV for interstitial O (2+), 0.51 eV for Bi on O (3+), 0.34 eV for the O vacancy (+, spin 1/2), 1.17 eV for O on Mg (2+), 0.63 eV for interstitial O (+, spin 1/2), 1.26 eV for interstitial Bi (2+, spin 1/2), 0.66 eV for interstitial Mg (+, spin 1/2), 2.68 eV for O on Bi (3+), 2.13 eV for O on Bi (2+, spin 1/2), 2.66 eV for O on Mg (+, spin 1/2), 2.79 eV for interstitial Bi (+), 2.89 eV for O on Bi (+), 3.18 eV for Bi on O (+) and 4.14 eV for the Bi vacancy (+). Where a defect costs more at a greater charge, by these energies it never takes that charge with the Fermi level in the gap. Bi on Mg (3+) has 6 O at 2.05 to 2.35 Å, where Mg had 5 O at 1.99 to 2.15 Å, and lies 0.3 Å off the site.", "n-type limit: −0.38 eV, counted from the conduction-band bottom into the gap, and so inside the band. Only with the Fermi level there would Mg on Bi (3−) cost nothing. This is in the same growth. The limit depends on how stable solid Bi₂Mg₄O₉ really is, for which only a predicted structure was used.", "In that growth, with the Fermi level at the conduction-band bottom, the formation energies, in the order in which the acceptors would pin it, are 1.14 eV for Mg on Bi (3−), 1.47 eV for Mg on Bi (2−, spin 1/2), 0.77 eV for Mg on Bi (−), 1.54 eV for the Mg vacancy (2−), 1.55 eV for interstitial O (2−), 2.43 eV for the Bi vacancy (3−), 1.66 eV for the O vacancy (2−), 4.47 eV for the Bi vacancy (5−), 4.28 eV for the Bi vacancy (4−, spin 1/2), 3.58 eV for O on Bi (3−), 2.74 eV for the Bi vacancy (2−, spin 1/2), 1.53 eV for interstitial O (−, spin 1/2), 3.12 eV for O on Mg (2−), 3.14 eV for O on Bi (2−, spin 1/2), 5.05 eV for interstitial Bi (3−), 1.75 eV for the O vacancy (−, spin 1/2), 3.99 eV for Mg on O (2−), 6.29 eV for Bi on O (3−), 2.11 eV for the Mg vacancy (−, spin 1/2), 2.74 eV for O on Mg (−, spin 1/2), 2.91 eV for O on Bi (−), 3.08 eV for the Bi vacancy (−), 4.15 eV for Mg on O (−, spin 1/2), 4.98 eV for interstitial Bi (−) and 5.58 eV for Bi on O (−). Where a defect costs more at a greater charge, by these energies it never takes that charge with the Fermi level in the gap. For a lower form of Bi on O (3−) there is only a rough estimate from PBEsol, by which it would pin the Fermi level later. Mg on Bi (3−) has 6 O at 2.10 to 2.21 Å, where Bi had 6 O at 2.05 to 2.16 Å.", "The Bi vacancy (3+), the Bi vacancy (2+), the O vacancy (3+), Mg on Bi (+), Bi on O (6+) and O on Mg (3+) are left out, since each doesn't hold that charge here, and takes electrons from the valence band or from distant atoms. Bi on O (2+), the O vacancy (4−), the O vacancy (3−), interstitial Bi (2−), interstitial O (4−), interstitial O (3−), Mg on O (4−), Mg on O (3−), Bi on Mg (−), Bi on O (2−), O on Mg (4−), O on Mg (3−), O on Bi (5−) and O on Bi (4−) are left out, since each doesn't hold that charge here, and gives electrons to the conduction band or to distant atoms. Whether a defect holds a charge was tested only in PBEsol or r²SCAN, so a state that is left out might be held with the Fermi level between r²SCAN's band edge and HSE06's. The n-type limit lies beyond r²SCAN's own band edge, so such a state could pin the Fermi level sooner. One of the runs for each of interstitial Bi (5+), Mg on O (4+), Bi on O (3+) and O on Bi (−) gave no usable energy, so a cheaper form may have been missed. A hole or an electron in a wide orbital that is made of a band's own states is taken to move with that band's edge from r²SCAN to HSE06. The formation energies above include that change, which is 1.13 eV for the Bi vacancy (+), 0.17 eV for interstitial Bi (2+, spin 1/2), 0.56 eV for interstitial O (4+, spin 1), 0.17 eV for Mg on O (3+, spin 1/2), 0.17 eV for Bi on O (4+, spin 1/2), 0.56 eV for O on Mg (+, spin 1/2), 0.35 eV for interstitial Bi (−), 0.35 eV for interstitial Bi (3−) and 0.35 eV for Bi on O (−).", "The remaining notes are on the crystal's structure and ground state.", "The crystal's relaxation moved far from the starting structure.", "At its size, the gap in r²SCAN is typically 20 to 40% too narrow, by our tests, and can be under half the real one."]}, "run_times": {"this_property": ["Our DFT code, r²SCAN single point (64 atoms, 12 k-points): 30 s on 4 vCPUs (Intel Xeon Platinum 8488C).", "Our DFT code, HSE06 single point with band energies (64 atoms, 8 k-points, bands at 1 k-point): 5.0 min on 32 vCPUs (AMD EPYC).", "Our DFT code, r²SCAN single point with band energies (64 atoms, 30 k-points, bands at 4 k-points): 49 s on 4 vCPUs (Intel Xeon 6975P-C).", "Our DFT code, r²SCAN DFPT Γ-point phonons, permittivity and Born charges with their ground state (64 atoms, 30 k-points, further k-points of its own for the field's response): 24 min on 16 vCPUs (AMD EPYC).", "pydefect, finite-size charge corrections, 291 runs: 2 to 5 s each on 4 vCPUs, summing to 16 min.", "Its runs, timed or not, include those on the perfect crystal, and any on an element, but not those behind its hull of competing phases."]}}